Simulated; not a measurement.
{"material": "amorphous Ti₀.₉Ta₀.₁O₁.₇₆N₀.₂ on GaN", "family": "amorphous insulators on GaN and silicon carbide", "design": {"channel": "GaN", "host": "Ti", "guest": "Ta", "share": 0.1, "nitrogen": 0.1}, "what": "one periodic stack of amorphous Ti₀.₉Ta₀.₁O₁.₇₆N₀.₂ and GaN(0001), with two interfaces", "formula": "Ga120Ta4Ti33H18N128O73", "method": "Quenched from the melt with the learned potential PET-MAD, and partly relaxed in r²SCAN with the channel's inner planes held. The barriers use this stack's line-up, HSE06 edges for the channel, and dielectric-dependent PBE0 edges for the vibrating glass. The channel is two mirrored halves, whose backs are capped with hydrogen and face each other across a gap.", "check_against_measurements": {"summary": "Barriers for holes were compared with 18 photoemission values from three groups, mostly of simple oxides on GaN. A change of insulator within one group's values was 0.63 eV off, against 1.03 eV for predicting no change, but among the metal oxides alone it was hardly better than predicting no change. Barriers for electrons failed the same check (1.6 eV off, no better than no change), and oxynitrides, the interface's own dipole and the other properties are unchecked.", "properties": {"barrier for holes": {"bar": "missed, with an error in a change of 0.63 eV, where 0.5 was allowed and predicting no change gives 1.03", "least_change_taken_as_resolved": "0.65 eV"}}, "failed": {"barrier for electrons": "an error in a change of 1.63 eV, against a bar of 0.50 and 1.60 for predicting no change"}}, "known_limit": "Against 12 measured cases on GaN and SiC, ten of this method's conduction edges were within about 0.8 eV, as often high as low. MgO's was about 3 eV too low, and that of an oxide of Al and Ti 1.5 eV too high. So a change in the barrier for electrons between insulators was no better than predicting none.", "caveats": ["By our own rule, a cell is partly crystallised if its cations' strongest Bragg peak is over half a perfect crystal's. Glassy ones have 0.15 to 0.4 of it, and some lie between.", "The hybrid's gaps of these glasses can miss those of real films by about 2 eV either way. Silica's is 9.9 eV against a measured 8.9 (Afanas'ev and Stesmans, 2000), and MgO's barriers on GaN are 2.3 eV for holes and 0.1 for electrons, against a measured 1.2 and 2.8 (Supardan and colleagues, 2019)."], "against_photoemission": "This very pair wasn't compared. In the check's TiO₂ on GaN, the insulator's conduction edge over the channel's valence edge is 0.53 eV above one group's measured value, and the barrier for holes is 0.34 eV above one group's measured value. Nitrogen moves the valence edge, and this design may miss by another amount.", "quench_ps": 13.8, "partly_crystallised": false, "strongest_bragg_peak_of_the_cations": 0.241, "barriers_ev": {"electrons": 0.401, "holes": 0.464}, "r2scan_gap_at_one_k_point_ev": 2.306, "largest_force_left_ev_angstrom": 0.117, "structure_from_learned_potential": {"lattice_angstrom": [[9.567, 5.524, 0.0], [-9.567, 5.524, 0.0], [0.0, 0.0, 45.626]], "sites_fractional": [["Ga", 0.0068, 0.5029, 0.6069], ["Ga", 0.1682, 0.8366, 0.6153], ["Ga", 0.9979, 0.998, 0.6161], ["Ga", 0.1691, 0.3314, 0.6192], ["Ga", 0.3343, 0.6676, 0.6148], ["Ga", 0.3345, 0.1668, 0.6154], ["Ga", 0.4966, 0.5039, 0.6164], ["Ga", 0.6703, 0.833, 0.6137], ["Ga", 0.4998, 0.9986, 0.6142], ["Ga", 0.6707, 0.3496, 0.6146], ["Ga", 0.8203, 0.6475, 0.6147], ["Ga", 0.8291, 0.1637, 0.6145], ["N", 0.1691, 0.6731, 0.5994], ["N", 0.3335, 0.0008, 0.6003], ["N", 0.1651, 0.1666, 0.6022], ["N", 0.3253, 0.4959, 0.6008], ["N", 0.5028, 0.8319, 0.6003], ["N", 0.497, 0.3362, 0.6015], ["N", 0.6651, 0.6641, 0.6], ["N", 0.8361, 0.0013, 0.6], ["N", 0.6652, 0.174, 0.6026], ["N", 0.8415, 0.4987, 0.5969], ["N", 0.9925, 0.825, 0.6034], ["N", 0.0025, 0.3315, 0.6031], ["Ga", 0.1688, 0.6695, 0.5568], ["Ga", 0.3335, 0.0005, 0.5579], ["Ga", 0.1666, 0.1673, 0.559], ["Ga", 0.3321, 0.4988, 0.5586], ["Ga", 0.5005, 0.8328, 0.5579], ["Ga", 0.4989, 0.3339, 0.5585], ["Ga", 0.6659, 0.666, 0.5579], ["Ga", 0.8339, 0.9994, 0.5578], ["Ga", 0.6662, 0.168, 0.5587], ["Ga", 0.8331, 0.5001, 0.5556], ["Ga", 0.9987, 0.832, 0.5591], ["Ga", 0.0012, 0.3311, 0.558], ["N", 0.0, 0.5, 0.544], ["N", 0.1667, 0.8333, 0.544], ["N", 0.0, 0.0, 0.544], ["N", 0.1667, 0.3333, 0.544], ["N", 0.3333, 0.6667, 0.544], ["N", 0.3333, 0.1667, 0.544], ["N", 0.5, 0.5, 0.544], ["N", 0.6667, 0.8333, 0.544], ["N", 0.5, 0.0, 0.544], ["N", 0.6667, 0.3333, 0.544], ["N", 0.8333, 0.6667, 0.544], ["N", 0.8333, 0.1667, 0.544], ["Ga", 0.0, 0.5, 0.5011], ["Ga", 0.1667, 0.8333, 0.5011], ["Ga", 0.0, 0.0, 0.5011], ["Ga", 0.1667, 0.3333, 0.5011], ["Ga", 0.3333, 0.6667, 0.5011], ["Ga", 0.3333, 0.1667, 0.5011], ["Ga", 0.5, 0.5, 0.5011], ["Ga", 0.6667, 0.8333, 0.5011], ["Ga", 0.5, 0.0, 0.5011], ["Ga", 0.6667, 0.3333, 0.5011], ["Ga", 0.8333, 0.6667, 0.5011], ["Ga", 0.8333, 0.1667, 0.5011], ["N", 0.1667, 0.6667, 0.4871], ["N", 0.3333, 1.0, 0.4871], ["N", 0.1667, 0.1667, 0.4871], ["N", 0.3333, 0.5, 0.4871], ["N", 0.5, 0.8333, 0.4871], ["N", 0.5, 0.3333, 0.4871], ["N", 0.6667, 0.6667, 0.4871], ["N", 0.8333, 1.0, 0.4871], ["N", 0.6667, 0.1667, 0.4871], ["N", 0.8333, 0.5, 0.4871], ["N", 0.0, 0.8333, 0.4871], ["N", 1.0, 0.3333, 0.4871], ["Ga", 0.1667, 0.6667, 0.4442], ["Ga", 0.3333, 1.0, 0.4442], ["Ga", 0.1667, 0.1667, 0.4442], ["Ga", 0.3333, 0.5, 0.4442], ["Ga", 0.5, 0.8333, 0.4442], ["Ga", 0.5, 0.3333, 0.4442], ["Ga", 0.6667, 0.6667, 0.4442], ["Ga", 0.8333, 1.0, 0.4442], ["Ga", 0.6667, 0.1667, 0.4442], ["Ga", 0.8333, 0.5, 0.4442], ["Ga", 0.0, 0.8333, 0.4442], ["Ga", 1.0, 0.3333, 0.4442], ["N", 0.0, 0.5, 0.4301], ["N", 0.1667, 0.8333, 0.4301], ["N", 0.0, 0.0, 0.4301], ["N", 0.1667, 0.3333, 0.4301], ["N", 0.3333, 0.6667, 0.4301], ["N", 0.3333, 0.1667, 0.4301], ["N", 0.5, 0.5, 0.4301], ["N", 0.6667, 0.8333, 0.4301], ["N", 0.5, 0.0, 0.4301], ["N", 0.6667, 0.3333, 0.4301], ["N", 0.8333, 0.6667, 0.4301], ["N", 0.8333, 0.1667, 0.4301], ["Ga", 0.0, 0.5, 0.3873], ["Ga", 0.1667, 0.8333, 0.3873], ["Ga", 0.0, 0.0, 0.3873], ["Ga", 0.1667, 0.3333, 0.3873], ["Ga", 0.3333, 0.6667, 0.3873], ["Ga", 0.3333, 0.1667, 0.3873], ["Ga", 0.5, 0.5, 0.3873], ["Ga", 0.6667, 0.8333, 0.3873], ["Ga", 0.5, 0.0, 0.3873], ["Ga", 0.6667, 0.3333, 0.3873], ["Ga", 0.8333, 0.6667, 0.3873], ["Ga", 0.8333, 0.1667, 0.3873], ["N", 0.1667, 0.6667, 0.3732], ["N", 0.3333, 1.0, 0.3732], ["N", 0.1667, 0.1667, 0.3732], ["N", 0.3333, 0.5, 0.3732], ["N", 0.5, 0.8333, 0.3732], ["N", 0.5, 0.3333, 0.3732], ["N", 0.6667, 0.6667, 0.3732], ["N", 0.8333, 1.0, 0.3732], ["N", 0.6667, 0.1667, 0.3732], ["N", 0.8333, 0.5, 0.3732], ["N", 0.0, 0.8333, 0.3732], ["N", 1.0, 0.3333, 0.3732], ["H", 0.3333, 1.0, 0.3509], ["H", 0.1667, 0.1667, 0.3509], ["H", 0.3333, 0.5, 0.3509], ["H", 0.5, 0.8333, 0.3509], ["H", 0.6667, 0.6667, 0.3509], ["H", 0.6667, 0.1667, 0.3509], ["H", 0.8333, 0.5, 0.3509], ["H", 0.0, 0.8333, 0.3509], ["H", 1.0, 0.3333, 0.3509], ["Ga", 0.0004, 0.5056, 0.0016], ["Ga", 0.1676, 0.8349, 0.0008], ["Ga", 0.0013, 0.9989, 0.9965], ["Ga", 0.1629, 0.3363, 0.9997], ["Ga", 0.3339, 0.672, 0.0018], ["Ga", 0.3346, 0.1709, 0.9998], ["Ga", 0.4993, 0.5013, 0.9993], ["Ga", 0.6658, 0.8365, 0.0003], ["Ga", 0.5041, 0.0049, 0.9991], ["Ga", 0.6683, 0.3388, 0.0027], ["Ga", 0.8296, 0.6687, 0.0013], ["Ga", 0.8362, 0.175, 0.9983], ["N", 0.1676, 0.6702, 0.0153], ["N", 0.3367, 0.0043, 0.0133], ["N", 0.1648, 0.1679, 0.0124], ["N", 0.3333, 0.5025, 0.0132], ["N", 0.5026, 0.8393, 0.0149], ["N", 0.4999, 0.3373, 0.0149], ["N", 0.6634, 0.6694, 0.0145], ["N", 0.8361, 0.0049, 0.0114], ["N", 0.6684, 0.1706, 0.014], ["N", 0.8331, 0.5049, 0.0155], ["N", 0.9986, 0.8343, 0.014], ["N", 0.9984, 0.337, 0.0152], ["Ga", 0.1666, 0.6671, 0.0575], ["Ga", 0.3345, 0.0009, 0.0564], ["Ga", 0.166, 0.1664, 0.0559], ["Ga", 0.3334, 0.5, 0.0565], ["Ga", 0.5009, 0.8347, 0.0572], ["Ga", 0.4998, 0.334, 0.0572], ["Ga", 0.6659, 0.6667, 0.057], ["Ga", 0.8346, 0.0012, 0.0556], ["Ga", 0.6672, 0.1666, 0.0567], ["Ga", 0.8336, 0.5008, 0.0576], ["Ga", 0.9998, 0.8338, 0.0566], ["Ga", 0.9995, 0.3334, 0.0571], ["N", 0.0, 0.5, 0.071], ["N", 0.1667, 0.8333, 0.071], ["N", 0.0, 0.0, 0.071], ["N", 0.1667, 0.3333, 0.071], ["N", 0.3333, 0.6667, 0.071], ["N", 0.3333, 0.1667, 0.071], ["N", 0.5, 0.5, 0.071], ["N", 0.6667, 0.8333, 0.071], ["N", 0.5, 0.0, 0.071], ["N", 0.6667, 0.3333, 0.071], ["N", 0.8333, 0.6667, 0.071], ["N", 0.8333, 0.1667, 0.071], ["Ga", 0.0, 0.5, 0.1138], ["Ga", 0.1667, 0.8333, 0.1138], ["Ga", 0.0, 0.0, 0.1138], ["Ga", 0.1667, 0.3333, 0.1138], ["Ga", 0.3333, 0.6667, 0.1138], ["Ga", 0.3333, 0.1667, 0.1138], ["Ga", 0.5, 0.5, 0.1138], ["Ga", 0.6667, 0.8333, 0.1138], ["Ga", 0.5, 0.0, 0.1138], ["Ga", 0.6667, 0.3333, 0.1138], ["Ga", 0.8333, 0.6667, 0.1138], ["Ga", 0.8333, 0.1667, 0.1138], ["N", 0.1667, 0.6667, 0.1279], ["N", 0.3333, 1.0, 0.1279], ["N", 0.1667, 0.1667, 0.1279], ["N", 0.3333, 0.5, 0.1279], ["N", 0.5, 0.8333, 0.1279], ["N", 0.5, 0.3333, 0.1279], ["N", 0.6667, 0.6667, 0.1279], ["N", 0.8333, 1.0, 0.1279], ["N", 0.6667, 0.1667, 0.1279], ["N", 0.8333, 0.5, 0.1279], ["N", 0.0, 0.8333, 0.1279], ["N", 1.0, 0.3333, 0.1279], ["Ga", 0.1667, 0.6667, 0.1708], ["Ga", 0.3333, 1.0, 0.1708], ["Ga", 0.1667, 0.1667, 0.1708], ["Ga", 0.3333, 0.5, 0.1708], ["Ga", 0.5, 0.8333, 0.1708], ["Ga", 0.5, 0.3333, 0.1708], ["Ga", 0.6667, 0.6667, 0.1708], ["Ga", 0.8333, 1.0, 0.1708], ["Ga", 0.6667, 0.1667, 0.1708], ["Ga", 0.8333, 0.5, 0.1708], ["Ga", 0.0, 0.8333, 0.1708], ["Ga", 1.0, 0.3333, 0.1708], ["N", 0.0, 0.5, 0.1848], ["N", 0.1667, 0.8333, 0.1848], ["N", 0.0, 0.0, 0.1848], ["N", 0.1667, 0.3333, 0.1848], ["N", 0.3333, 0.6667, 0.1848], ["N", 0.3333, 0.1667, 0.1848], ["N", 0.5, 0.5, 0.1848], ["N", 0.6667, 0.8333, 0.1848], ["N", 0.5, 0.0, 0.1848], ["N", 0.6667, 0.3333, 0.1848], ["N", 0.8333, 0.6667, 0.1848], ["N", 0.8333, 0.1667, 0.1848], ["Ga", 0.0, 0.5, 0.2277], ["Ga", 0.1667, 0.8333, 0.2277], ["Ga", 0.0, 0.0, 0.2277], ["Ga", 0.1667, 0.3333, 0.2277], ["Ga", 0.3333, 0.6667, 0.2277], ["Ga", 0.3333, 0.1667, 0.2277], ["Ga", 0.5, 0.5, 0.2277], ["Ga", 0.6667, 0.8333, 0.2277], ["Ga", 0.5, 0.0, 0.2277], ["Ga", 0.6667, 0.3333, 0.2277], ["Ga", 0.8333, 0.6667, 0.2277], ["Ga", 0.8333, 0.1667, 0.2277], ["N", 0.1667, 0.6667, 0.2417], ["N", 0.3333, 1.0, 0.2417], ["N", 0.1667, 0.1667, 0.2417], ["N", 0.3333, 0.5, 0.2417], ["N", 0.5, 0.8333, 0.2417], ["N", 0.5, 0.3333, 0.2417], ["N", 0.6667, 0.6667, 0.2417], ["N", 0.8333, 1.0, 0.2417], ["N", 0.6667, 0.1667, 0.2417], ["N", 0.8333, 0.5, 0.2417], ["N", 0.0, 0.8333, 0.2417], ["N", 1.0, 0.3333, 0.2417], ["H", 0.3333, 1.0, 0.2641], ["H", 0.1667, 0.1667, 0.2641], ["H", 0.3333, 0.5, 0.2641], ["H", 0.5, 0.8333, 0.2641], ["H", 0.6667, 0.6667, 0.2641], ["H", 0.6667, 0.1667, 0.2641], ["H", 0.8333, 0.5, 0.2641], ["H", 0.0, 0.8333, 0.2641], ["H", 1.0, 0.3333, 0.2641], ["O", 0.6602, 0.4995, 0.9124], ["O", 0.6715, 0.3505, 0.9612], ["O", 0.6693, 0.0135, 0.7055], ["Ti", 0.5804, 0.1199, 0.7151], ["Ta", 0.0348, 0.7598, 0.8334], ["Ti", 0.5151, 0.3267, 0.9395], ["O", 0.7615, 0.2327, 0.7445], ["O", 0.2122, 0.46, 0.7136], ["Ti", 0.3089, 0.9254, 0.8843], ["O", 0.3706, 0.743, 0.7487], ["O", 0.7135, 0.8212, 0.8074], ["O", 0.6207, 0.7173, 0.7554], ["Ti", 0.1328, 0.2668, 0.7022], ["Ti", 0.7913, 0.7929, 0.7698], ["N", 0.6252, 0.9346, 0.8436], ["O", 0.3265, 0.424, 0.8776], ["O", 0.1104, 0.901, 0.709], ["Ti", 0.5319, 0.2382, 0.8401], ["O", 0.156, 0.9367, 0.8198], ["N", 0.8453, 0.1648, 0.7979], ["O", 0.8409, 0.2127, 0.9581], ["O", 0.2139, 0.9851, 0.906], ["O", 0.1925, 0.866, 0.6564], ["N", 0.7109, 0.2705, 0.8495], ["Ti", 0.8654, 0.1467, 0.7584], ["O", 0.7372, 0.8363, 0.7073], ["O", 0.6394, 0.8093, 0.9594], ["Ta", 0.8523, 0.5347, 0.9355], ["Ti", 0.3322, 0.8336, 0.6748], ["Ti", 0.5484, 0.7557, 0.8288], ["O", 0.7158, 0.839, 0.6532], ["O", 0.3222, 0.1498, 0.6554], ["O", 0.5621, 0.422, 0.8496], ["Ti", 0.3134, 0.573, 0.8929], ["N", 0.986, 0.5192, 0.9607], ["O", 0.4745, 0.6655, 0.9177], ["Ti", 0.2144, 0.3302, 0.7747], ["Ti", 0.7029, 0.6178, 0.8765], ["Ti", 0.8001, 0.0049, 0.6806], ["N", 0.4693, 0.7075, 0.6986], ["O", 0.3697, 0.2069, 0.9604], ["O", 0.0083, 0.9687, 0.9568], ["Ti", 0.1617, 0.1075, 0.8177], ["O", 0.3948, 0.5519, 0.8177], ["Ta", 0.7255, 0.4634, 0.6852], ["O", 0.9027, 0.7296, 0.7473], ["O", 0.5793, 0.9767, 0.7578], ["O", 0.2286, 0.1688, 0.7107], ["O", 0.7942, 0.6473, 0.9608], ["O", 0.5462, 0.2219, 0.8009], ["N", 0.4718, 0.5542, 0.6545], ["O", 0.5123, 0.4956, 0.9582], ["O", 0.1783, 0.339, 0.6627], ["Ti", 0.1746, 0.0194, 0.6755], ["O", 0.8562, 0.1562, 0.8539], ["O", 0.3496, 0.7234, 0.963], ["O", 0.6316, 0.5447, 0.7015], ["Ti", 0.8998, 0.584, 0.7766], ["O", 0.9834, 0.0257, 0.8303], ["O", 0.045, 0.6031, 0.7514], ["O", 0.9132, 0.5886, 0.694], ["O", 0.8687, 0.6816, 0.8579], ["O", 0.3117, 0.9825, 0.7642], ["Ti", 0.6393, 0.6675, 0.9369], ["O", 0.0227, 0.0046, 0.6571], ["Ti", 0.3161, 0.15, 0.7477], ["Ti", 0.8731, 0.306, 0.8281], ["Ti", 0.3238, 0.5503, 0.6751], ["Ti", 0.612, 0.6839, 0.6806], ["O", 0.3297, 0.2056, 0.8406], ["O", 0.6515, 0.2675, 0.689], ["O", 0.2047, 0.5053, 0.7777], ["O", 0.1764, 0.1221, 0.7769], ["O", 0.8528, 0.9722, 0.7599], ["Ti", 0.6731, 0.3014, 0.77], ["Ti", 0.0143, 0.387, 0.9399], ["O", 0.3755, 0.8378, 0.9071], ["O", 0.5844, 0.6634, 0.8579], ["O", 0.9731, 0.7002, 0.9167], ["O", 0.7447, 0.7522, 0.9048], ["Ti", 0.4066, 0.8924, 0.7728], ["O", 0.956, 0.138, 0.7019], ["O", 0.3625, 0.3375, 0.7569], ["O", 0.5479, 0.0127, 0.9586], ["O", 0.5419, 0.2087, 0.9162], ["O", 0.2062, 0.3049, 0.8148], ["O", 0.0574, 0.2583, 0.7503], ["O", 0.8152, 0.1254, 0.6534], ["O", 0.6768, 0.0611, 0.9063], ["Ti", 0.6817, 0.1815, 0.9333], ["O", 0.1921, 0.7055, 0.7079], ["O", 0.1293, 0.3528, 0.9612], ["O", 0.3096, 0.6493, 0.8572], ["O", 0.8391, 0.4086, 0.7964], ["O", 0.4121, 0.984, 0.7056], ["Ti", 0.4788, 0.8292, 0.9388], ["O", 0.7271, 0.4741, 0.7582], ["Ti", 0.2039, 0.5975, 0.7372], ["Ti", 0.6614, 0.0895, 0.8667], ["Ti", 0.0294, 0.7248, 0.7199], ["O", 0.1467, 0.4879, 0.9097], ["O", 0.8835, 0.7098, 0.8006], ["Ti", 0.0803, 0.8834, 0.9348], ["O", 0.8373, 0.3672, 0.9167], ["O", 0.0605, 0.4376, 0.8347], ["O", 0.4759, 0.9485, 0.6527], ["O", 0.1727, 0.848, 0.961], ["O", 0.3821, 0.7823, 0.8068], ["O", 0.0878, 0.6551, 0.8092], ["O", 0.1604, 0.7866, 0.8639], ["Ta", 0.2269, 0.5837, 0.8182], ["Ti", 0.5846, 0.8283, 0.7287], ["N", 0.7215, 0.4979, 0.6451], ["Ti", 0.8136, 0.0173, 0.8244], ["Ti", 0.3857, 0.4041, 0.8426], ["O", 0.4617, 0.059, 0.8614], ["O", 0.5118, 0.2118, 0.7421], ["N", 0.2745, 0.659, 0.6539]]}, "structure_after_r2scan": {"lattice_angstrom": [[9.567, 5.524, 0.0], [-9.567, 5.524, 0.0], [0.0, 0.0, 45.626]], "sites_fractional": [["Ga", 0.0055, 0.5013, 0.6072], ["Ga", 0.1667, 0.8353, 0.615], ["Ga", 0.9972, 0.9969, 0.6163], ["Ga", 0.1679, 0.3303, 0.6195], ["Ga", 0.3332, 0.6672, 0.6151], ["Ga", 0.333, 0.1647, 0.6155], ["Ga", 0.4956, 0.5023, 0.6169], ["Ga", 0.6698, 0.8315, 0.6139], ["Ga", 0.4981, 0.997, 0.6145], ["Ga", 0.671, 0.3491, 0.615], ["Ga", 0.8206, 0.6462, 0.615], ["Ga", 0.8275, 0.1614, 0.6149], ["N", 0.1678, 0.6716, 0.5996], ["N", 0.3325, 0.9995, 0.6002], ["N", 0.1643, 0.1655, 0.6023], ["N", 0.325, 0.4954, 0.6011], ["N", 0.5026, 0.8312, 0.6005], ["N", 0.4968, 0.3348, 0.6019], ["N", 0.6646, 0.6623, 0.6003], ["N", 0.8353, 0.9998, 0.6001], ["N", 0.6641, 0.1724, 0.6027], ["N", 0.8406, 0.4975, 0.5968], ["N", 0.9919, 0.8246, 0.6032], ["N", 0.001, 0.3296, 0.6031], ["Ga", 0.1687, 0.6693, 0.557], ["Ga", 0.3335, 0.0005, 0.558], ["Ga", 0.1665, 0.1672, 0.5591], ["Ga", 0.332, 0.4987, 0.5588], ["Ga", 0.5005, 0.8327, 0.5581], ["Ga", 0.4989, 0.3338, 0.5588], ["Ga", 0.6658, 0.6658, 0.5581], ["Ga", 0.8339, 0.9993, 0.558], ["Ga", 0.6659, 0.1679, 0.5589], ["Ga", 0.8331, 0.5, 0.5556], ["Ga", 0.9984, 0.8318, 0.5592], ["Ga", 0.0011, 0.3309, 0.5582], ["N", 0.0, 0.5, 0.544], ["N", 0.1667, 0.8333, 0.544], ["N", 0.0, 0.0, 0.544], ["N", 0.1667, 0.3333, 0.544], ["N", 0.3333, 0.6667, 0.544], ["N", 0.3333, 0.1667, 0.544], ["N", 0.5, 0.5, 0.544], ["N", 0.6667, 0.8333, 0.544], ["N", 0.5, 0.0, 0.544], ["N", 0.6667, 0.3333, 0.544], ["N", 0.8333, 0.6667, 0.544], ["N", 0.8333, 0.1667, 0.544], ["Ga", 0.0, 0.5, 0.5011], ["Ga", 0.1667, 0.8333, 0.5011], ["Ga", 0.0, 0.0, 0.5011], ["Ga", 0.1667, 0.3333, 0.5011], ["Ga", 0.3333, 0.6667, 0.5011], ["Ga", 0.3333, 0.1667, 0.5011], ["Ga", 0.5, 0.5, 0.5011], ["Ga", 0.6667, 0.8333, 0.5011], ["Ga", 0.5, 0.0, 0.5011], ["Ga", 0.6667, 0.3333, 0.5011], ["Ga", 0.8333, 0.6667, 0.5011], ["Ga", 0.8333, 0.1667, 0.5011], ["N", 0.1667, 0.6667, 0.4871], ["N", 0.3333, 1.0, 0.4871], ["N", 0.1667, 0.1667, 0.4871], ["N", 0.3333, 0.5, 0.4871], ["N", 0.5, 0.8333, 0.4871], ["N", 0.5, 0.3333, 0.4871], ["N", 0.6667, 0.6667, 0.4871], ["N", 0.8333, 1.0, 0.4871], ["N", 0.6667, 0.1667, 0.4871], ["N", 0.8333, 0.5, 0.4871], ["N", 0.0, 0.8333, 0.4871], ["N", 1.0, 0.3333, 0.4871], ["Ga", 0.1667, 0.6667, 0.4442], ["Ga", 0.3333, 1.0, 0.4442], ["Ga", 0.1667, 0.1667, 0.4442], ["Ga", 0.3333, 0.5, 0.4442], ["Ga", 0.5, 0.8333, 0.4442], ["Ga", 0.5, 0.3333, 0.4442], ["Ga", 0.6667, 0.6667, 0.4442], ["Ga", 0.8333, 1.0, 0.4442], ["Ga", 0.6667, 0.1667, 0.4442], ["Ga", 0.8333, 0.5, 0.4442], ["Ga", 0.0, 0.8333, 0.4442], ["Ga", 1.0, 0.3333, 0.4442], ["N", 0.0, 0.5, 0.4301], ["N", 0.1667, 0.8333, 0.4301], ["N", 0.0, 0.0, 0.4301], ["N", 0.1667, 0.3333, 0.4301], ["N", 0.3333, 0.6667, 0.4301], ["N", 0.3333, 0.1667, 0.4301], ["N", 0.5, 0.5, 0.4301], ["N", 0.6667, 0.8333, 0.4301], ["N", 0.5, 0.0, 0.4301], ["N", 0.6667, 0.3333, 0.4301], ["N", 0.8333, 0.6667, 0.4301], ["N", 0.8333, 0.1667, 0.4301], ["Ga", 0.0, 0.5, 0.3873], ["Ga", 0.1667, 0.8333, 0.3873], ["Ga", 0.0, 0.0, 0.3873], ["Ga", 0.1667, 0.3333, 0.3873], ["Ga", 0.3333, 0.6667, 0.3873], ["Ga", 0.3333, 0.1667, 0.3873], ["Ga", 0.5, 0.5, 0.3873], ["Ga", 0.6667, 0.8333, 0.3873], ["Ga", 0.5, 0.0, 0.3873], ["Ga", 0.6667, 0.3333, 0.3873], ["Ga", 0.8333, 0.6667, 0.3873], ["Ga", 0.8333, 0.1667, 0.3873], ["N", 0.1667, 0.6667, 0.3732], ["N", 0.3333, 1.0, 0.3732], ["N", 0.1667, 0.1667, 0.3732], ["N", 0.3333, 0.5, 0.3732], ["N", 0.5, 0.8333, 0.3732], ["N", 0.5, 0.3333, 0.3732], ["N", 0.6667, 0.6667, 0.3732], ["N", 0.8333, 1.0, 0.3732], ["N", 0.6667, 0.1667, 0.3732], ["N", 0.8333, 0.5, 0.3732], ["N", 0.0, 0.8333, 0.3732], ["N", 1.0, 0.3333, 0.3732], ["H", 0.3333, 1.0, 0.3509], ["H", 0.1667, 0.1667, 0.3509], ["H", 0.3333, 0.5, 0.3509], ["H", 0.5, 0.8333, 0.3509], ["H", 0.6667, 0.6667, 0.3509], ["H", 0.6667, 0.1667, 0.3509], ["H", 0.8333, 0.5, 0.3509], ["H", 0.0, 0.8333, 0.3509], ["H", 1.0, 0.3333, 0.3509], ["Ga", 0.0009, 0.5041, 0.0016], ["Ga", 0.1685, 0.8337, 0.001], ["Ga", 0.0024, 0.9972, 0.9965], ["Ga", 0.163, 0.3345, 0.9997], ["Ga", 0.3343, 0.6703, 0.0019], ["Ga", 0.3353, 0.1694, 0.9999], ["Ga", 0.4998, 0.4993, 0.9992], ["Ga", 0.6663, 0.8342, 0.0001], ["Ga", 0.5048, 0.0029, 0.9993], ["Ga", 0.6686, 0.3368, 0.0027], ["Ga", 0.8302, 0.6664, 0.0013], ["Ga", 0.8367, 0.1731, 0.9986], ["N", 0.1684, 0.6687, 0.0153], ["N", 0.3376, 0.0031, 0.0134], ["N", 0.1656, 0.1666, 0.0125], ["N", 0.3339, 0.5008, 0.0131], ["N", 0.5035, 0.8376, 0.0149], ["N", 0.5008, 0.3359, 0.0149], ["N", 0.6639, 0.6674, 0.0143], ["N", 0.8368, 0.0029, 0.0114], ["N", 0.6689, 0.169, 0.0141], ["N", 0.8334, 0.503, 0.0155], ["N", 0.9993, 0.8326, 0.014], ["N", 0.999, 0.3358, 0.0152], ["Ga", 0.1666, 0.6669, 0.0575], ["Ga", 0.3346, 0.0007, 0.0565], ["Ga", 0.166, 0.1662, 0.0559], ["Ga", 0.3335, 0.4997, 0.0564], ["Ga", 0.5009, 0.8345, 0.0571], ["Ga", 0.4999, 0.3339, 0.0572], ["Ga", 0.6659, 0.6665, 0.0569], ["Ga", 0.8345, 0.0009, 0.0556], ["Ga", 0.6672, 0.1665, 0.0568], ["Ga", 0.8336, 0.5007, 0.0576], ["Ga", 0.9998, 0.8336, 0.0566], ["Ga", 0.9995, 0.3333, 0.0571], ["N", 0.0, 0.5, 0.071], ["N", 0.1667, 0.8333, 0.071], ["N", 0.0, 0.0, 0.071], ["N", 0.1667, 0.3333, 0.071], ["N", 0.3333, 0.6667, 0.071], ["N", 0.3333, 0.1667, 0.071], ["N", 0.5, 0.5, 0.071], ["N", 0.6667, 0.8333, 0.071], ["N", 0.5, 0.0, 0.071], ["N", 0.6667, 0.3333, 0.071], ["N", 0.8333, 0.6667, 0.071], ["N", 0.8333, 0.1667, 0.071], ["Ga", 0.0, 0.5, 0.1138], ["Ga", 0.1667, 0.8333, 0.1138], ["Ga", 0.0, 0.0, 0.1138], ["Ga", 0.1667, 0.3333, 0.1138], ["Ga", 0.3333, 0.6667, 0.1138], ["Ga", 0.3333, 0.1667, 0.1138], ["Ga", 0.5, 0.5, 0.1138], ["Ga", 0.6667, 0.8333, 0.1138], ["Ga", 0.5, 0.0, 0.1138], ["Ga", 0.6667, 0.3333, 0.1138], ["Ga", 0.8333, 0.6667, 0.1138], ["Ga", 0.8333, 0.1667, 0.1138], ["N", 0.1667, 0.6667, 0.1279], ["N", 0.3333, 1.0, 0.1279], ["N", 0.1667, 0.1667, 0.1279], ["N", 0.3333, 0.5, 0.1279], ["N", 0.5, 0.8333, 0.1279], ["N", 0.5, 0.3333, 0.1279], ["N", 0.6667, 0.6667, 0.1279], ["N", 0.8333, 1.0, 0.1279], ["N", 0.6667, 0.1667, 0.1279], ["N", 0.8333, 0.5, 0.1279], ["N", 0.0, 0.8333, 0.1279], ["N", 1.0, 0.3333, 0.1279], ["Ga", 0.1667, 0.6667, 0.1708], ["Ga", 0.3333, 1.0, 0.1708], ["Ga", 0.1667, 0.1667, 0.1708], ["Ga", 0.3333, 0.5, 0.1708], ["Ga", 0.5, 0.8333, 0.1708], ["Ga", 0.5, 0.3333, 0.1708], ["Ga", 0.6667, 0.6667, 0.1708], ["Ga", 0.8333, 1.0, 0.1708], ["Ga", 0.6667, 0.1667, 0.1708], ["Ga", 0.8333, 0.5, 0.1708], ["Ga", 0.0, 0.8333, 0.1708], ["Ga", 1.0, 0.3333, 0.1708], ["N", 0.0, 0.5, 0.1848], ["N", 0.1667, 0.8333, 0.1848], ["N", 0.0, 0.0, 0.1848], ["N", 0.1667, 0.3333, 0.1848], ["N", 0.3333, 0.6667, 0.1848], ["N", 0.3333, 0.1667, 0.1848], ["N", 0.5, 0.5, 0.1848], ["N", 0.6667, 0.8333, 0.1848], ["N", 0.5, 0.0, 0.1848], ["N", 0.6667, 0.3333, 0.1848], ["N", 0.8333, 0.6667, 0.1848], ["N", 0.8333, 0.1667, 0.1848], ["Ga", 0.0, 0.5, 0.2277], ["Ga", 0.1667, 0.8333, 0.2277], ["Ga", 0.0, 0.0, 0.2277], ["Ga", 0.1667, 0.3333, 0.2277], ["Ga", 0.3333, 0.6667, 0.2277], ["Ga", 0.3333, 0.1667, 0.2277], ["Ga", 0.5, 0.5, 0.2277], ["Ga", 0.6667, 0.8333, 0.2277], ["Ga", 0.5, 0.0, 0.2277], ["Ga", 0.6667, 0.3333, 0.2277], ["Ga", 0.8333, 0.6667, 0.2277], ["Ga", 0.8333, 0.1667, 0.2277], ["N", 0.1667, 0.6667, 0.2417], ["N", 0.3333, 1.0, 0.2417], ["N", 0.1667, 0.1667, 0.2417], ["N", 0.3333, 0.5, 0.2417], ["N", 0.5, 0.8333, 0.2417], ["N", 0.5, 0.3333, 0.2417], ["N", 0.6667, 0.6667, 0.2417], ["N", 0.8333, 1.0, 0.2417], ["N", 0.6667, 0.1667, 0.2417], ["N", 0.8333, 0.5, 0.2417], ["N", 0.0, 0.8333, 0.2417], ["N", 1.0, 0.3333, 0.2417], ["H", 0.3333, 1.0, 0.2641], ["H", 0.1667, 0.1667, 0.2641], ["H", 0.3333, 0.5, 0.2641], ["H", 0.5, 0.8333, 0.2641], ["H", 0.6667, 0.6667, 0.2641], ["H", 0.6667, 0.1667, 0.2641], ["H", 0.8333, 0.5, 0.2641], ["H", 0.0, 0.8333, 0.2641], ["H", 1.0, 0.3333, 0.2641], ["O", 0.6609, 0.4931, 0.9128], ["O", 0.6707, 0.3433, 0.9613], ["O", 0.6641, 0.0053, 0.7057], ["Ti", 0.5783, 0.1149, 0.7158], ["Ta", 0.0407, 0.7586, 0.8341], ["Ti", 0.5141, 0.3197, 0.9397], ["O", 0.7613, 0.2268, 0.7456], ["O", 0.2127, 0.4539, 0.7141], ["Ti", 0.314, 0.923, 0.8854], ["O", 0.3734, 0.7394, 0.749], ["O", 0.7234, 0.82, 0.8079], ["O", 0.6241, 0.7129, 0.7564], ["Ti", 0.1289, 0.2616, 0.7022], ["Ti", 0.7968, 0.789, 0.77], ["N", 0.6292, 0.9296, 0.8435], ["O", 0.3287, 0.4232, 0.878], ["O", 0.1137, 0.8944, 0.7089], ["Ti", 0.5362, 0.2331, 0.8415], ["O", 0.1652, 0.9342, 0.8197], ["N", 0.8516, 0.1574, 0.7984], ["O", 0.8403, 0.2078, 0.9585], ["O", 0.223, 0.9855, 0.9072], ["O", 0.1855, 0.8592, 0.656], ["N", 0.7156, 0.2655, 0.8498], ["Ti", 0.8667, 0.1414, 0.7588], ["O", 0.7384, 0.8317, 0.7072], ["O", 0.6411, 0.8045, 0.9592], ["Ta", 0.8533, 0.5317, 0.9351], ["Ti", 0.3249, 0.8324, 0.6748], ["Ti", 0.5561, 0.7522, 0.8281], ["O", 0.7091, 0.8342, 0.6534], ["O", 0.3166, 0.1432, 0.6554], ["O", 0.5652, 0.4161, 0.8515], ["Ti", 0.3125, 0.5709, 0.8936], ["N", 0.9849, 0.5136, 0.9608], ["O", 0.4771, 0.661, 0.9176], ["Ti", 0.2178, 0.3245, 0.7744], ["Ti", 0.7049, 0.6096, 0.8762], ["Ti", 0.7959, 0.0003, 0.6811], ["N", 0.4708, 0.6964, 0.7], ["O", 0.3691, 0.1992, 0.9604], ["O", 0.0119, 0.9653, 0.957], ["Ti", 0.1697, 0.1043, 0.8184], ["O", 0.3997, 0.5493, 0.819], ["Ta", 0.7289, 0.4587, 0.6857], ["O", 0.9077, 0.7258, 0.7478], ["O", 0.5812, 0.9704, 0.7585], ["O", 0.2209, 0.1606, 0.7102], ["O", 0.7943, 0.6407, 0.961], ["O", 0.547, 0.2207, 0.8018], ["N", 0.4695, 0.544, 0.6556], ["O", 0.5122, 0.4887, 0.9582], ["O", 0.1743, 0.3361, 0.6627], ["Ti", 0.1696, 0.0157, 0.6759], ["O", 0.8596, 0.1501, 0.8547], ["O", 0.3505, 0.716, 0.9628], ["O", 0.6392, 0.543, 0.7019], ["Ti", 0.9025, 0.5783, 0.7776], ["O", 0.9926, 0.0227, 0.8316], ["O", 0.05, 0.5993, 0.7523], ["O", 0.9161, 0.5788, 0.6954], ["O", 0.8719, 0.6738, 0.8583], ["O", 0.3117, 0.9758, 0.7642], ["Ti", 0.6388, 0.6607, 0.9366], ["O", 0.0171, 0.9993, 0.6574], ["Ti", 0.3122, 0.1386, 0.7476], ["Ti", 0.8776, 0.3001, 0.8282], ["Ti", 0.3244, 0.547, 0.6757], ["Ti", 0.614, 0.6782, 0.6808], ["O", 0.3333, 0.2016, 0.8421], ["O", 0.6502, 0.2626, 0.6897], ["O", 0.2121, 0.5011, 0.7778], ["O", 0.1784, 0.1147, 0.7769], ["O", 0.8541, 0.9665, 0.7593], ["Ti", 0.6725, 0.2965, 0.7708], ["Ti", 0.0127, 0.3814, 0.9401], ["O", 0.3777, 0.8304, 0.9072], ["O", 0.5915, 0.6596, 0.8574], ["O", 0.9772, 0.6986, 0.9173], ["O", 0.7459, 0.744, 0.9048], ["Ti", 0.4087, 0.8874, 0.7734], ["O", 0.9501, 0.1356, 0.7023], ["O", 0.3629, 0.3286, 0.7558], ["O", 0.5482, 0.0074, 0.9589], ["O", 0.5432, 0.2029, 0.9163], ["O", 0.2156, 0.3019, 0.8145], ["O", 0.0586, 0.2525, 0.7506], ["O", 0.8111, 0.1212, 0.6536], ["O", 0.6781, 0.0552, 0.9069], ["Ti", 0.6819, 0.1764, 0.9339], ["O", 0.1944, 0.6986, 0.7083], ["O", 0.1284, 0.3473, 0.9611], ["O", 0.3061, 0.6449, 0.8578], ["O", 0.8433, 0.4028, 0.7966], ["O", 0.4087, 0.9813, 0.7058], ["Ti", 0.4814, 0.8243, 0.9393], ["O", 0.7295, 0.4717, 0.7594], ["Ti", 0.2071, 0.5911, 0.7382], ["Ti", 0.6669, 0.0834, 0.8673], ["Ti", 0.0333, 0.7182, 0.7205], ["O", 0.146, 0.4863, 0.91], ["O", 0.8895, 0.7064, 0.8012], ["Ti", 0.0858, 0.8813, 0.9352], ["O", 0.8385, 0.3627, 0.9169], ["O", 0.0644, 0.4297, 0.8346], ["O", 0.4698, 0.9479, 0.6528], ["O", 0.1754, 0.8417, 0.9612], ["O", 0.3866, 0.7765, 0.807], ["O", 0.0937, 0.6521, 0.8106], ["O", 0.1636, 0.7869, 0.8651], ["Ta", 0.2314, 0.5798, 0.8189], ["Ti", 0.587, 0.822, 0.7297], ["N", 0.7279, 0.4974, 0.6456], ["Ti", 0.8224, 0.0135, 0.8255], ["Ti", 0.3895, 0.4006, 0.8437], ["O", 0.4686, 0.0559, 0.8624], ["O", 0.5124, 0.2051, 0.743], ["N", 0.2781, 0.6589, 0.6544]]}, "definitions": "The barrier for holes is the channel's valence edge less the insulator's, and that for electrons is the insulator's conduction edge less the channel's. By our own rule, the glass's valence edge passes over one filled level for every 20 anions, which in oxides usually puts it 0.2 to 0.7 eV under the highest, and with nitrogen can put it further. Its conduction edge passes over up to as many empty levels that are spread over fewer than ten atoms.", "run_times": ["r²SCAN and HSE06 on the channel's crystal (4 atoms): 11 s on 16 vCPUs (Intel Xeon).", "melt, quench and vibrations of the glass with PET-MAD, 6 runs (106 atoms): 1,967 to 2,781 s each on 4 vCPUs (AMD EPYC).", "r²SCAN relaxation of the glass in the DFT code, 6 runs (106 atoms): 292 to 1,946 s each on 16 vCPUs (AMD EPYC, Intel Xeon).", "levels of the glass in the DFT code, once with HSE06 and twice with dielectric-dependent PBE0, 6 runs (106 atoms): 282 to 633 s each on 16 vCPUs (AMD EPYC, Intel Xeon).", "melt and quench of the insulator on the channel with PET-MAD, 10 runs (286 atoms): 1,204 to 2,540 s each on 16 vCPUs (AMD EPYC, Intel Xeon).", "r²SCAN relaxation of the stack in the DFT code, 10 runs (376 atoms): 294 to 1,005 s each on 16 vCPUs (AMD EPYC, Intel Xeon)."]}